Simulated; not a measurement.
{"formula": "LaZrSn", "space_group": "I4/mmm", "property": "a calculation that gave no result", "of": {"calculation": "magnetocrystalline anisotropy", "settings": {"functional": "r2SCAN", "self-consistent": false}}, "method": {"name": "magnetocrystalline anisotropy, for the crystal as relaxed in r²SCAN", "program": "dft"}, "notes": ["The remaining notes are on the crystal's structure and ground state.", "r²SCAN can give a metal moments that are too large, or that the real one lacks, and can choose the wrong order."], "structure": {"cell": {"a": 4.497, "c": 17.444}, "sites": [["La", "4e", 0, 0, 0.1766], ["Zr", "4c", 0, 0.5, 0], ["Sn", "4e", 0, 0, 0.3784]], "relaxed_in": "r²SCAN", "starting_structure": "a calculated one from the Alexandria database"}, "ground_state": {"method": "r²SCAN", "program": "dft", "energy_above_hull_meV_per_atom": 12, "magnetic_order": "ferromagnetic"}, "notes_on_the_results": {"notes": ["The anisotropy is not settled, since the spins' response to spin–orbit coupling could not be solved."]}, "run_times": {"this_calculation": ["r²SCAN single point with force-theorem magnetic anisotropy, stopped by an error (6 atoms, 243 k-points, spin-polarised): 16 s on 16 vCPUs (AMD EPYC)."]}}